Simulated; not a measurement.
{"formula": "Sr2Cu3GaGe4", "space_group": "P-4m2", "property": "optical response and colour of a metal", "method": {"name": "r²SCAN", "program": "dft", "known_error": "In our tests on 21 metals, its reflectance near 633 nm missed the measured one by 4 percentage points in the median, but by 19 to 28 in copper, TiN and AuAl₂, and in an earlier test by 38 in VN."}, "notes": ["The spectrum is that of independent particles, without local fields or spin–orbit coupling. The free electrons' damping isn't calculated, but taken as 0.1 eV. The transitions between bands are smeared by 0.1 eV, and their lifetimes, which would smooth peaks and dips, are left out.", "A reflectance is a flat surface's at normal incidence, and the colour is that of its mirror reflection in daylight. They and ε are means over polarisations. The film is free-standing and has that mean ε, and the sunlight is AM1.5G. The sphere is far smaller than the wavelength, and a value for a range is a mean over photon energy. The dip is the lowest clear local minimum from 390 to 750 nm, and its place is only rough.", "r²SCAN puts the filled d bands of Cu too high, so any transitions from them begin too low, in a true metal by some tenths of an eV.", "The lowest plasmon is taken as the first energy at which ε₁ rises through zero with an ε₂ under 2, or under 5 if that zero is sharp. The strongest peak of energy loss can lie far higher. Over 8 eV ε₁ often grazes zero, so the plasmon can be many eV wide, and another zero could have counted. Its energy hasn't been tested against measurement."], "values": {"unscreened_plasma_energy_of_free_electrons_eV": 4.63, "least_unscreened_plasma_energy_over_polarisations_eV": 2.72, "polarisation_of_plasmon_and_onset": "across c", "lowest_plasmon_eV": 13.89, "interband_onset_eV": null, "reflectance_percent": {"450 nm": 49, "550 nm": 46, "633 nm": 45, "650 nm": 45}, "permittivity_at_633_nm": {"ε1": 3.9, "ε2": 12}, "dip_in_reflectance": {"wavelength_nm": 620, "reflectance_percent": 45}, "interband_ε2": {"0.5 eV": 57, "0.75 eV": 27, "1 eV": 16, "1.25 eV": 12, "1.5 eV": 11, "2 eV": 13, "3 eV": 13, "5 eV": 8.0}, "colour_CIELAB": {"L*": 74, "a*": 0, "b*": -3, "C*": 3}, "sunlight_absorbed_by_an_opaque_piece_percent": 43, "daylight_through_a_10_nm_film_percent": 30, "width_of_hyperbolic_range_eV": 0.0, "absorption_of_a_small_sphere_in_water_um2_per_um3": {"400 to 700 nm": 16, "700 to 1350 nm": 8.0}, "mean_interband_ε2_from_800_to_2500_nm": 21}, "structure": {"cell": {"a": 4.214, "c": 10.621}, "sites": [["Sr", "2g", 0, 0.5, 0.2544], ["Cu", "1a", 0, 0, 0], ["Cu", "2g", 0, 0.5, 0.6281], ["Ga", "1b", 0.5, 0.5, 0], ["Ge", "1c", 0.5, 0.5, 0.5], ["Ge", "1d", 0, 0, 0.5], ["Ge", "2g", 0, 0.5, 0.8608]], "relaxed_in": "r²SCAN", "starting_structure": "a calculated one from the Alexandria database"}, "ground_state": {"method": "r²SCAN", "program": "dft", "energy_above_hull_meV_per_atom": 18, "magnetic_order": "none"}, "notes_on_the_results": {"notes": ["The free electrons' plasma energy is 4.63 eV (5.3 across c and 2.7 along c). The plasmon is given for light polarised across c, where the crystal conducts best. That polarisation's ε₁ first rises through zero at 2.00 eV, but with an ε₂ of 12 that is too damped to count as a plasmon. The lowest zero that is sharp, or has little loss, is the plasmon at 13.89 eV.", "Up to 8 eV, the mean ε₂ of the transitions between bands has a local peak of 16 at 2.5 eV. For light polarised across c, the ε₂ of the transitions between bands is already over 1 at 0.3 eV, the lowest energy that is looked at, so no onset is given. A clear window, in which it stays under 1 just above the plasmon, is looked for only where the plasmon lies under 5 eV.", "At 633 nm, by axis, ε is −0.54 + 12i across c and 13 + 13i along c. Depending on the polarisation, it reflects 46% across c and 42% along c, a contrast of 4 points.", "The absorption of a small sphere of it in water has no strong, clear peak between 0.5 and 5 eV, but rises to 66 μm² per μm³ by 5 eV. The sphere's plasmon needs ε₁ near −3.5 and a small ε₂.", "From 1.22 eV to 2.00 eV, ε₁ is negative for one polarisation and positive for another, and that is the widest of several such stretches. But to count as hyperbolic it has to be larger in size than ε₂ in both, and no such range is 0.05 eV wide. Within that stretch it comes nearest at 1.44 eV, where ε is −8.9 + 12i across c and 5.7 + 8.0i along c."]}, "run_times": {"this_property": ["r²SCAN single point with independent-particle optics (10 atoms, 300 k-points, 75-point k-mesh for the optics, 139 bands, k·p interpolation between the k-points): 79 s on 4 vCPUs (AMD EPYC)."]}}